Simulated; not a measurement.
{"formula": "C20H26Cl4F2N8P4", "space_group": "P-1", "property": "effective masses", "method": {"name": "r²SCAN+rVV10 without spin–orbit coupling or phonons, as the bare bands' conductivity masses, averaged over each edge's carriers at 300 K", "program": "The DFT code and BoltzTraP2 26.3.1"}, "notes": ["A carrier's mass is the harmonic mean over directions.", "The distance to the next band is the least at one k-point, among the states within 0.1 eV of the edge.", "A density-of-states mass gives the effective density of states at 300 K, and can lie under the conductivity mass where a band isn't parabolic.", "Coordinates of k are in the reciprocal axes of the conventional cell.", "The remaining notes are on the crystal's structure and ground state.", "In a crystal of molecules, the gap in r²SCAN+rVV10 was typically 35 to 45% narrower than by G₀W₀ in our tests."], "structure": {"cell": {"a": 8.459, "b": 9.108, "c": 9.359, "alpha": 74.62, "beta": 71.58, "gamma": 87.51}, "sites": [["C", "2i", 0.0749, 0.2441, 0.264], ["C", "2i", 0.1223, 0.3805, 0.1205], ["C", "2i", 0.149, 0.9728, 0.3276], ["C", "2i", 0.1783, 0.4316, 0.5974], ["C", "2i", 0.2199, 0.4031, 0.7345], ["C", "2i", 0.2516, 0.5584, 0.4782], ["C", "2i", 0.3299, 0.5011, 0.7519], ["C", "2i", 0.361, 0.659, 0.4908], ["C", "2i", 0.3876, 0.4689, 0.8942], ["C", "2i", 0.3985, 0.63, 0.6295], ["H", "2i", 0.0601, 0.7781, 0.6885], ["H", "2i", 0.0197, 0.9295, 0.3826], ["H", "2i", 0.0351, 0.3867, 0.0543], ["H", "2i", 0.0926, 0.356, 0.583], ["H", "2i", 0.1206, 0.2639, 0.3556], ["H", "2i", 0.1213, 0.487, 0.1533], ["H", "2i", 0.1692, 0.301, 0.8271], ["H", "2i", 0.2002, -0.0132, 0.4177], ["H", "2i", 0.2194, 0.8877, 0.2736], ["H", "2i", 0.4186, 0.7551, 0.3929], ["H", "2i", 0.3917, 0.5754, 0.9263], ["H", "2i", 0.4844, 0.707, 0.6423], ["H", "2i", 0.4832, 0.5665, 0.1384], ["P", "2i", 0.3383, 0.1744, 0.0733], ["P", "2i", 0.3643, 0.9571, 0.8773], ["N", "2i", 0.1564, 0.1148, 0.2093], ["N", "2i", 0.2912, 0.3536, 0.0297], ["N", "2i", 0.3768, 0.1028, 0.9288], ["N", "2i", 0.4898, 0.155, 0.1452], ["Cl", "2i", 0.1485, 0.8315, 0.013], ["Cl", "2i", 0.3198, 0.023, 0.668], ["F", "2i", 0.2172, 0.5847, 0.3413]], "relaxed_in": "r²SCAN+rVV10", "starting_structure": "a measured one from the Crystallography Open Database"}, "values": {"electron_mass_mₑ": 9.5, "electron_masses_by_direction_mₑ": {"at 15° from [01−1]": 5.5, "at 4° from [111]": 10, "at 23° from [1−10]": 28}, "electron_density_of_states_mass_mₑ": 8.6, "effective_density_of_conduction_states_at_300_K_per_cm3": 6.4e+20, "conduction_bottom_at": "Γ", "distance_to_the_next_conduction_band_eV": 0.01, "hole_mass_mₑ": 11, "hole_masses_by_direction_mₑ": {"at 5° from [1−10]": 4.9, "at 11° from c": 22, "at 15° from [110]": 36}, "hole_density_of_states_mass_mₑ": 8.5, "effective_density_of_valence_states_at_300_K_per_cm3": 6.2e+20, "valence_top_at": "zone-boundary point k = (0, 0.5, 0.5)", "distance_to_the_next_valence_band_eV": 0.0}, "ground_state": {"method": "r²SCAN+rVV10", "program": "dft", "energy_above_hull_meV_per_atom": 226, "magnetic_order": "none"}, "notes_on_the_results": {"notes": ["The remaining notes are on the crystal's structure and ground state.", "Its volume ends 5% smaller than in the measured structure from which it began. The calculation leaves out thermal and zero-point expansion."], "on_the_method": {"known_error": "We have no test on crystals of molecules or on bands as narrow as its electrons' and holes', whose masses depend strongly on the functional, and whose real carriers often hop as small polarons."}}, "run_times": {"this_property": ["r²SCAN+rVV10 single point with band energies, 6 runs (64 atoms, 18 k-points): from 18 s (bands at 1 k-point) to 1.7 min (bands at 320 k-points) on 16 vCPUs (Intel Xeon), summing to 6.0 min.", "BoltzTraP2, band interpolation and Boltzmann transport (64 atoms, 8 bands, 315 irreducible k-points): 4 s on 4 vCPUs (AMD EPYC).", "Together these used 97 vCPU-minutes."]}}